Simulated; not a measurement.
{"formula": "Hf2FeAg", "space_group": "P4/mmm", "property": "plasma frequency and Fermi velocity", "method": {"name": "r²SCAN", "program": "The DFT code and BoltzTraP2 26.3.1", "known_error": "In our tests on 28 metals, its plasma frequencies missed the measured ones by 13% in the median and were mostly too high, most of all in the magnets Fe and FeSn, at 1.7 and 2.6 times the measured."}, "notes": ["BoltzTraP2 interpolated the bands from 363 irreducible k-points. The sums over the Fermi surface are at 300 K, without spin–orbit coupling. The plasma frequency is Drude's, unscreened. All electrons are taken to have one mean free path λ, which isn't calculated. Correlations that make electrons heavier are left out.", "These are the figures of the magnetic order that is given, and can change much with that order.", "The remaining notes are on the crystal's structure and ground state.", "r²SCAN puts the magnetic metals Cr, Fe and Co too low in energy beside many of their compounds, so one that has been made can seem unstable, most of all where that element is among its competing phases.", "r²SCAN can give a metal moments that are too large, or that the real one lacks, and can choose the wrong order."], "structure": {"cell": {"a": 3.193, "c": 6.977}, "sites": [["Hf", "2g", 0, 0, 0.2196], ["Fe", "1c", 0.5, 0.5, 0], ["Ag", "1d", 0.5, 0.5, 0.5]], "relaxed_in": "r²SCAN", "starting_structure": "a calculated one from the Alexandria database"}, "values": {"plasma_frequency_eV": 4.14, "rms_fermi_velocity_1e5_m_per_s": 4.03, "resistivity_times_mean_free_path_1e-16_ohm_m2": 12.4, "lowest_plasma_frequency_eV": 2.93, "highest_plasma_frequency_eV": 4.62, "resistivity_times_mean_free_path_along_best_axis_1e-16_ohm_m2": 10.4, "resistivity_times_mean_free_path_along_worst_axis_1e-16_ohm_m2": 20.6}, "ground_state": {"method": "r²SCAN", "program": "dft", "energy_above_hull_meV_per_atom": 100, "magnetic_order": "antiferromagnetic"}, "notes_on_the_results": {"notes": ["The plasma frequency is 4.62 eV in the ab plane and 2.93 along c, with a root mean square of 4.14. On their own k-mesh, these sums have 0.72 states per eV and atom at the Fermi level.", "The resistivity times λ is 10.4 × 10⁻¹⁶ Ω m² in the ab plane and 20.6 along c, with a harmonic mean of 12.4."]}, "run_times": {"this_property": ["r²SCAN single point with band energies, 5 runs (8 atoms, 1,800 k-points, spin-polarised): from 80 s (bands at 156 k-points) to 2.2 min (bands at 320 k-points) on 16 vCPUs (Intel Xeon), summing to 8.5 min.", "BoltzTraP2, band interpolation and Boltzmann transport, 3 runs (8 atoms, 12 bands): from 8 s (70 irreducible k-points) to 9 s (363 irreducible k-points) on 4 vCPUs (AMD EPYC), summing to 25 s.", "Together these used 2.3 vCPU-hours."]}}